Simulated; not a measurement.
{"series": "on hydroxylated rutile SnO₂(110), with 4.7 terminal OH and 4.7 bridging OH per nm²: first MCl₃ binds at O–H and loses Cl as HCl; and in this step H₂O replaces the grafted group's Cl with OH, releasing HCl", "what_changes": "the central atom M", "about": "These values are gathered from the members' own records, and the series may have further members that aren't given here. A pair of members is compared in the methods that have both. The methods disagree on it if two put it in opposite orders, each by more than any stated margin, and it's otherwise too close to tell if one is within that margin. Signs are counted likewise. A percentage is null where the mean size is within the margin. Agreement between methods doesn't show that they're right.", "quantities": [{"quantity": "the barrier from the lowest earlier minimum on the surface to the saddle, in eV", "methods_and_checks": ["Plane-wave PAW DFT on slabs in the DFT code, with no zero-point terms. A learned potential proposed the structures, r²SCAN+rVV10 converged them, and any other method is a single point on those. This sort of step missed our check against measurements. Against 4 measured apparent activation energies, of silanes with silica's OH and of water with Al–CH₃, with zero-point terms added, r²SCAN+rVV10 was off by 0.27 eV on average (31% of their mean size), and too low in 2. On the same structures the error was 0.26 eV (30%) in HSE06-D3(BJ), 0.28 eV (33%) in rev-vdW-DF2, 0.48 eV (56%) in RPBE. Of 5 differences over 0.3 eV between those cases, r²SCAN+rVV10 had the right sign in 3, and was off by 0.45 eV (55%) on average. One reference was measured in supercritical CO₂, and one is our slope through two measured rates. No barrier of a metal precursor, or on a nitride, was checked. As a rough test of energies, one molecule's ligand exchanges in r²SCAN+rVV10 released this share of a whole cycle's measured heat, which includes the film's condensation: 72% for Al₂O₃. RPBE has no dispersion term, so can put a state that dispersion binds, as it does a large adsorbed molecule, far too high. The methods' agreement is therefore also counted without it."], "members": [{"member": "Ga", "r²SCAN+rVV10": 0.94, "HSE06-D3(BJ)": 1.05, "rev-vdW-DF2": 0.91, "RPBE": 0.96}, {"member": "In", "note": "Its own record lists a doubt.", "r²SCAN+rVV10": 1.15, "HSE06-D3(BJ)": 1.14, "rev-vdW-DF2": 1.06, "RPBE": 1.11, "ωB97M-V": 1.19}], "agreement": {"margin": 0.03, "all methods but RPBE": {"on_each_member's_sign": {"agree": 2, "disagree": 0}, "on_each_pair's_order": {"agree": 1, "disagree": 0}}, "all methods": {"on_each_member's_sign": {"agree": 2, "disagree": 0}, "on_each_pair's_order": {"agree": 1, "disagree": 0}}, "HSE06-D3(BJ) against r²SCAN+rVV10": {"on_each_member's_sign": {"agree": 2, "disagree": 0}, "on_each_pair's_order": {"agree": 1, "disagree": 0}, "mean_difference": 0.05, "mean_absolute_difference_as_percent_of_the_mean_size": 5.7, "mean_absolute_difference_in_changes_between_members_as_percent_of_their_mean_size": 57.1}, "rev-vdW-DF2 against r²SCAN+rVV10": {"on_each_member's_sign": {"agree": 2, "disagree": 0}, "on_each_pair's_order": {"agree": 1, "disagree": 0}, "mean_difference": -0.06, "mean_absolute_difference_as_percent_of_the_mean_size": 5.7, "mean_absolute_difference_in_changes_between_members_as_percent_of_their_mean_size": 28.6}, "RPBE against r²SCAN+rVV10": {"on_each_member's_sign": {"agree": 2, "disagree": 0}, "on_each_pair's_order": {"agree": 1, "disagree": 0}, "mean_difference": -0.01, "mean_absolute_difference_as_percent_of_the_mean_size": 2.9, "mean_absolute_difference_in_changes_between_members_as_percent_of_their_mean_size": 28.6}}}, {"quantity": "the saddle's energy from the gas, in eV", "methods_and_checks": ["Plane-wave PAW DFT on slabs in the DFT code, with no zero-point terms. A learned potential proposed the structures, r²SCAN+rVV10 converged them, and any other method is a single point on those. This sort of step missed our check against measurements. Against 4 measured apparent activation energies, of silanes with silica's OH and of water with Al–CH₃, with zero-point terms added, r²SCAN+rVV10 was off by 0.27 eV on average (31% of their mean size), and too low in 2. On the same structures the error was 0.26 eV (30%) in HSE06-D3(BJ), 0.28 eV (33%) in rev-vdW-DF2, 0.48 eV (56%) in RPBE. Of 5 differences over 0.3 eV between those cases, r²SCAN+rVV10 had the right sign in 3, and was off by 0.45 eV (55%) on average. One reference was measured in supercritical CO₂, and one is our slope through two measured rates. No barrier of a metal precursor, or on a nitride, was checked. As a rough test of energies, one molecule's ligand exchanges in r²SCAN+rVV10 released this share of a whole cycle's measured heat, which includes the film's condensation: 72% for Al₂O₃. RPBE has no dispersion term, so can put a state that dispersion binds, as it does a large adsorbed molecule, far too high. The methods' agreement is therefore also counted without it."], "members": [{"member": "Ga", "r²SCAN+rVV10": 0.14, "HSE06-D3(BJ)": 0.27, "rev-vdW-DF2": 0.19, "RPBE": 0.64}, {"member": "In", "note": "Its own record lists a doubt.", "r²SCAN+rVV10": 0.14, "HSE06-D3(BJ)": 0.23, "rev-vdW-DF2": 0.22, "RPBE": 0.69, "ωB97M-V": 0.29}], "agreement": {"margin": 0.03, "all methods but RPBE": {"on_each_member's_sign": {"agree": 2, "disagree": 0}, "on_each_pair's_order": {"agree": 0, "disagree": 0, "too_close_to_tell": 1}}, "all methods": {"on_each_member's_sign": {"agree": 2, "disagree": 0}, "on_each_pair's_order": {"agree": 0, "disagree": 1}}, "HSE06-D3(BJ) against r²SCAN+rVV10": {"on_each_member's_sign": {"agree": 2, "disagree": 0}, "on_each_pair's_order": {"agree": 0, "disagree": 0, "too_close_to_tell": 1}, "mean_difference": 0.11, "mean_absolute_difference_as_percent_of_the_mean_size": 78.6, "mean_absolute_difference_in_changes_between_members_as_percent_of_their_mean_size": null}, "rev-vdW-DF2 against r²SCAN+rVV10": {"on_each_member's_sign": {"agree": 2, "disagree": 0}, "on_each_pair's_order": {"agree": 0, "disagree": 0, "too_close_to_tell": 1}, "mean_difference": 0.065, "mean_absolute_difference_as_percent_of_the_mean_size": 46.4, "mean_absolute_difference_in_changes_between_members_as_percent_of_their_mean_size": null}, "RPBE against r²SCAN+rVV10": {"on_each_member's_sign": {"agree": 2, "disagree": 0}, "on_each_pair's_order": {"agree": 0, "disagree": 0, "too_close_to_tell": 1}, "mean_difference": 0.525, "mean_absolute_difference_as_percent_of_the_mean_size": 375.0, "mean_absolute_difference_in_changes_between_members_as_percent_of_their_mean_size": null}}}, {"quantity": "the adsorption energy, in eV", "methods_and_checks": ["Plane-wave PAW DFT on slabs in the DFT code, with no zero-point terms. A learned potential proposed the structures, r²SCAN+rVV10 converged them, and any other method is a single point on those. This sort of step missed our check against measurements. Against 4 measured apparent activation energies, of silanes with silica's OH and of water with Al–CH₃, with zero-point terms added, r²SCAN+rVV10 was off by 0.27 eV on average (31% of their mean size), and too low in 2. On the same structures the error was 0.26 eV (30%) in HSE06-D3(BJ), 0.28 eV (33%) in rev-vdW-DF2, 0.48 eV (56%) in RPBE. Of 5 differences over 0.3 eV between those cases, r²SCAN+rVV10 had the right sign in 3, and was off by 0.45 eV (55%) on average. One reference was measured in supercritical CO₂, and one is our slope through two measured rates. No barrier of a metal precursor, or on a nitride, was checked. As a rough test of energies, one molecule's ligand exchanges in r²SCAN+rVV10 released this share of a whole cycle's measured heat, which includes the film's condensation: 72% for Al₂O₃. RPBE has no dispersion term, so can put a state that dispersion binds, as it does a large adsorbed molecule, far too high. The methods' agreement is therefore also counted without it."], "members": [{"member": "Ga", "r²SCAN+rVV10": -0.8, "HSE06-D3(BJ)": -0.78, "rev-vdW-DF2": -0.72, "RPBE": -0.32}, {"member": "In", "note": "Its own record lists a doubt.", "r²SCAN+rVV10": -1.01, "HSE06-D3(BJ)": -0.91, "rev-vdW-DF2": -0.84, "RPBE": -0.42, "ωB97M-V": -0.9}], "agreement": {"margin": 0.03, "all methods but RPBE": {"on_each_member's_sign": {"agree": 2, "disagree": 0}, "on_each_pair's_order": {"agree": 1, "disagree": 0}}, "all methods": {"on_each_member's_sign": {"agree": 2, "disagree": 0}, "on_each_pair's_order": {"agree": 1, "disagree": 0}}, "HSE06-D3(BJ) against r²SCAN+rVV10": {"on_each_member's_sign": {"agree": 2, "disagree": 0}, "on_each_pair's_order": {"agree": 1, "disagree": 0}, "mean_difference": 0.06, "mean_absolute_difference_as_percent_of_the_mean_size": 6.6, "mean_absolute_difference_in_changes_between_members_as_percent_of_their_mean_size": 38.1}, "rev-vdW-DF2 against r²SCAN+rVV10": {"on_each_member's_sign": {"agree": 2, "disagree": 0}, "on_each_pair's_order": {"agree": 1, "disagree": 0}, "mean_difference": 0.125, "mean_absolute_difference_as_percent_of_the_mean_size": 13.8, "mean_absolute_difference_in_changes_between_members_as_percent_of_their_mean_size": 42.9}, "RPBE against r²SCAN+rVV10": {"on_each_member's_sign": {"agree": 2, "disagree": 0}, "on_each_pair's_order": {"agree": 1, "disagree": 0}, "mean_difference": 0.535, "mean_absolute_difference_as_percent_of_the_mean_size": 59.1, "mean_absolute_difference_in_changes_between_members_as_percent_of_their_mean_size": 52.4}}}, {"quantity": "the reaction energy, in eV", "methods_and_checks": ["Plane-wave PAW DFT on slabs in the DFT code, with no zero-point terms. A learned potential proposed the structures, r²SCAN+rVV10 converged them, and any other method is a single point on those. This sort of step missed our check against measurements. Against 4 measured apparent activation energies, of silanes with silica's OH and of water with Al–CH₃, with zero-point terms added, r²SCAN+rVV10 was off by 0.27 eV on average (31% of their mean size), and too low in 2. On the same structures the error was 0.26 eV (30%) in HSE06-D3(BJ), 0.28 eV (33%) in rev-vdW-DF2, 0.48 eV (56%) in RPBE. Of 5 differences over 0.3 eV between those cases, r²SCAN+rVV10 had the right sign in 3, and was off by 0.45 eV (55%) on average. One reference was measured in supercritical CO₂, and one is our slope through two measured rates. No barrier of a metal precursor, or on a nitride, was checked. As a rough test of energies, one molecule's ligand exchanges in r²SCAN+rVV10 released this share of a whole cycle's measured heat, which includes the film's condensation: 72% for Al₂O₃. RPBE has no dispersion term, so can put a state that dispersion binds, as it does a large adsorbed molecule, far too high. The methods' agreement is therefore also counted without it."], "members": [{"member": "Ga", "r²SCAN+rVV10": 0.27, "HSE06-D3(BJ)": 0.33, "rev-vdW-DF2": 0.24, "RPBE": 0.28}, {"member": "In", "note": "Its own record lists a doubt.", "r²SCAN+rVV10": 0.5, "HSE06-D3(BJ)": 0.57, "rev-vdW-DF2": 0.46, "RPBE": 0.52, "ωB97M-V": 0.6}], "agreement": {"margin": 0.03, "all methods but RPBE": {"on_each_member's_sign": {"agree": 2, "disagree": 0}, "on_each_pair's_order": {"agree": 1, "disagree": 0}}, "all methods": {"on_each_member's_sign": {"agree": 2, "disagree": 0}, "on_each_pair's_order": {"agree": 1, "disagree": 0}}, "HSE06-D3(BJ) against r²SCAN+rVV10": {"on_each_member's_sign": {"agree": 2, "disagree": 0}, "on_each_pair's_order": {"agree": 1, "disagree": 0}, "mean_difference": 0.065, "mean_absolute_difference_as_percent_of_the_mean_size": 16.9, "mean_absolute_difference_in_changes_between_members_as_percent_of_their_mean_size": 4.3}, "rev-vdW-DF2 against r²SCAN+rVV10": {"on_each_member's_sign": {"agree": 2, "disagree": 0}, "on_each_pair's_order": {"agree": 1, "disagree": 0}, "mean_difference": -0.035, "mean_absolute_difference_as_percent_of_the_mean_size": 9.1, "mean_absolute_difference_in_changes_between_members_as_percent_of_their_mean_size": 4.3}, "RPBE against r²SCAN+rVV10": {"on_each_member's_sign": {"agree": 2, "disagree": 0}, "on_each_pair's_order": {"agree": 1, "disagree": 0}, "mean_difference": 0.015, "mean_absolute_difference_as_percent_of_the_mean_size": 3.9, "mean_absolute_difference_in_changes_between_members_as_percent_of_their_mean_size": 4.3}}}]}